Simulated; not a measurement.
{"formula": "Cu2GaF6", "space_group": "Pnnm", "property": "relaxed structure and formation energy", "method": {"name": "r²SCAN", "program": "dft", "known_error": "On oxides and halides in our tests, it missed measured formation enthalpies by 0.07 eV per atom and volumes by 1% on average. Its competing phases and elements may have used any of our builds. Put on one zero, their energies agreed within 0.13 meV per atom in nine of ten, but about one magnetic run in fifty ended in another state."}, "notes": ["DFT took every step of the relaxation. No distortion of lower symmetry was looked for, except any that an order of spins or orbitals brings, so the crystal may be unstable against one.", "The hull is built from a list of measured and predicted phases of these elements, in the same method. Most of those were relaxed by a learned potential and then loosely by DFT, which in a few left the potential's cell as it was.", "In our tests the cohesive energies of 22 transition metals missed by 0.4 eV per atom on average, and a compound carries its elements' errors in proportion.", "A label such as F1 counts that element's sites, in the structure's order.", "The formation energy is relative to fcc Cu, α-Ga and F₂ molecules.", "Our list of phases has no other structure of this formula, so none was compared.", "r²SCAN can choose the wrong magnetic order, or give one to a crystal that really has none."], "caution": "Some of these results are doubtful; see the notes after them.", "structure": {"cell": {"a": 4.852, "b": 5.465, "c": 8.558}, "sites": [["Cu", "4e", 0, 0, 0.1898], ["Ga", "2c", 0, 0.5, 0], ["F", "4g", 0.1745, 0.1847, 0], ["F", "8h", 0.2326, 0.6299, 0.1565]], "relaxed_in": "r²SCAN", "before_relaxation": {"source": "a calculated one from the Alexandria database", "space_group": "Pnnm", "cell": {"a": 4.941, "b": 5.603, "c": 8.63}, "sites": [["Cu", "4e", 0, 0, 0.1891], ["Ga", "2c", 0, 0.5, 0], ["F", "4g", 0.1734, 0.1863, 0], ["F", "8h", 0.2322, 0.6289, 0.1577]]}}, "values": {"formation_energy_eV_per_atom": -2.134, "energy_above_hull_meV_per_atom": 73, "cohesive_energy_eV_per_atom": 3.9, "band_gap_eV": 0.06, "gap_is_direct": false, "least_direct_gap_eV": 0.09, "density_g_per_cm3": 4.55, "volume_Å3_per_atom": 12.61, "magnetic_order": "ferromagnetic", "kind_of_order_is_decided_in_this_method": false, "net_moment_μB_per_formula_unit": 1.0, "dimensions_of_bonding": 3, "is_polar": false, "nearest_neighbours_Å": {"Ga–F": 1.89, "Cu–F": 1.98}, "neighbours": {"Cu": "6 F (2 at 1.98, 2 at 2.09 and 2 at 2.33 Å) [CuF₆ octahedron, uneven bonds, angles 71 to 97°]", "Ga": "6 F (4 at 1.89 and 2 at 1.92 Å) [GaF₆ octahedron, angles 86 to 94°]", "F1": "1 Ga at 1.92 Å and 2 Cu at 2.09 Å", "F2": "1 Ga at 1.89 Å and 2 Cu at 1.98 and 2.33 Å"}, "shortest_distances_of_other_pairs_Å": {"Cu–Ga": 3.18, "Cu–Cu": 3.25}, "lowest_mixture_of_other_formulas": [{"formula": "CuF2", "space_group": "P2_1/c", "share_of_atoms": 0.5, "formation_energy_eV_per_atom": -1.833, "structure_is_from": "the Materials Project"}, {"formula": "GaF3", "space_group": "R-3c", "share_of_atoms": 0.444, "formation_energy_eV_per_atom": -2.903, "structure_is_from": "the Materials Project"}, {"formula": "Cu", "share_of_atoms": 0.056}], "energy_above_that_mixture_meV_per_atom": 73}, "notes_on_the_results": {"notes": ["Through its 6 F, Cu shares edges with 1 Cu and 2 Ga, and corners with 4 Cu (Cu–F–Cu 123°) and 2 Ga. Through its 6 F, Ga shares edges with 4 Cu, and corners with 4 Cu.", "The magnetic order is undecided, since the lowest states are too close to rank with confidence.", "The band gap is indirect, from the zone-boundary point k = (0, 0.5, 0.5) to the zone-boundary point k = (0.5, 0, 0.5). Both edges of the gap belong to the minority spin. The least direct gap within one spin lies at the zone-boundary point k = (0, 0.5, 0.5). Here k is in the reciprocal axes of the conventional cell.", "Without a U, the gap in r²SCAN of a compound with moments on an open d shell can be several times too narrow."]}, "run_times": {"relaxation_and_ground_state": ["The learned potential PET-MAD, first guess at the structure, which DFT may not use (18 atoms): 14 s on 4 vCPUs (AMD EPYC).", "r²SCAN single point, 4 runs (18 atoms): from 12 s (36 k-points, spin-polarised) to 15 s (120 k-points, light settings) on 4 vCPUs (AMD EPYC), summing to 56 s.", "r²SCAN single point, 50 runs (spin-polarised): from 7 s (18 atoms, 120 k-points, light settings) to 1.7 min (36 atoms, 224 k-points) on 16 vCPUs, summing to 20 min.", "r²SCAN relaxation, 5 runs (spin-polarised): from 17 s (18 atoms, 72 k-points, 5 steps) to 2.0 min (36 atoms, 90 k-points, 9 steps) on 16 vCPUs (AMD EPYC), summing to 4.6 min.", "r²SCAN single point with band energies, 2 runs (18 atoms, 480 k-points, spin-polarised): 32 s (bands at 22 k-points) and 35 s (bands at 198 k-points) on 16 vCPUs (AMD EPYC).", "Together these used 7.0 vCPU-hours."]}}